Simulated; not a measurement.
{"material": "Pm-3m TmMg(110) on Fm-3m LaMg₃(110)", "family": "joints between two conductors", "design": {"substrate": "LaMg3", "film": "TmMg", "fit": 1}, "method": "One abrupt interface between two stoichiometric slabs in vacuum, at 0 K, with the film strained to the substrate. Indices are on the axes of each space group's standard setting. Each crystal was relaxed beforehand in r²SCAN+rVV10 in VASP. The learned potential PET-MAD ranked its faces and endings, and with D3 chose the arrangement, and but for magnetic metals and some other magnets set the film's thinning and inner displacements and each slab's far face, which DFT holds as they are. r²SCAN+rVV10 in our DFT code (PAW, 480 eV, dipole correction) relaxed up to 6 Å on each side of the interface, and the same atoms of each slab alone, for up to three pairs of endings. The values are those of the pair with the highest work of separation less the cost of its two cuts, which is the potential's less what the bare slabs gain in DFT.", "check_against_measurements": {"summary": "The works were compared with published values for 30 pairs. The 6 pairs of solid elements, whose values rest on estimated surface energies, were 0.27 J/m² off (root mean square), but the 24 of a metal on a carbide, nitride or boride, mostly measured as liquid drops and then raised by 28% (the median by which the solid metals' calculated surface energies exceed their liquids' measured surface tensions), were 1.3 J/m² too high on average, and their differences hardly beat predicting none (1.15 against 1.26 J/m²). The work functions of 41 faces, nearly all of elements, were 0.31 eV off, and 0.11 eV too low on average. Works between other compounds, and the distance, are unchecked. About a fifth of the library was added after this comparison: most of its magnets, ordered alloys and semimetals, every crystal of over 24 atoms, and those with Pr, Nd or a noble gas.", "properties": {"work of separation": {"bar": "missed, with an error in a change of 1.18 J/m², against a bar of 0.45 and 1.44 for predicting no change", "least_change_taken_as_resolved": "1.45 J/m²"}, "contact potential": {"bar": "missed, with an error in a change of 0.41 eV, against a bar of 0.30 and 0.82 for predicting no change", "least_change_taken_as_resolved": "0.45 eV"}}}, "known_limit": "Where our DFT code holds a lanthanide's 4f shell in the core, it uses pslibrary's PAW files with an added f projector. That projector was set by agreement with VASP, so a repeat in VASP isn't wholly independent.", "warnings": ["The 4f electrons of Tm are held in the core, as for a trivalent atom, by pslibrary's PAW files with an added f projector that was set by agreement with VASP.", "Nothing tests how far the two crystals would react in time, or whether this interface could be grown. Other faces, endings or oxygen contents can give very different values."], "substrate": {"formula": "LaMg3", "space_group": "Fm-3m", "lattice_lengths_A": [7.47, 7.47, 7.47], "face": "(110)", "cells_in_the_ending": 1, "outer_planes_before_relaxing": "LaMg₃, LaMg₃ at 2.6 Å", "on_the_relaxed_bare_face": "each element's outermost atom lies at a depth of 0.0 Å for Mg and 0.2 Å for La", "bare_work_function_eV": 3.6}, "film": {"formula": "TmMg", "space_group": "Pm-3m", "lattice_lengths_A": [3.736, 3.736, 3.736], "face": "(110)", "cells_in_the_ending": 1, "outer_planes_before_relaxing": "TmMg, TmMg at 2.6 Å", "on_the_relaxed_bare_face": "each element's outermost atom lies at a depth of 0.0 Å for Mg and 0.4 Å for Tm", "note": "The lattice lengths are the unstrained crystal's, and the bare levels the strained film's.", "bare_work_function_eV": 3.87}, "fit": "2 cells of TmMg(110) on 1 of LaMg₃(110), with [1-10] along [1-10], in 39.5 Å² and 40 atoms; the film is strained by +0.0% and +0.0% in the plane and +0.1% along its normal", "values": {"work_of_separation_J_per_m2": 2.15, "shortest_distance_across_A": 3.18, "contact_potential_eV": 0.26}, "standard_errors": {}, "definitions": {"work_of_separation_J_per_m2": "The energy to part the interface into two relaxed slabs, with the film still strained.", "shortest_distance_across_A": "The shortest distance between an atom of the substrate and one of the film.", "contact_potential_eV": "The film's work function less the substrate's, on the bare faces that join."}, "search": ["the learned potential PET-MAD, with D3's dispersion, relaxed 32 placings, and has a work of separation of 2.05 J/m² for this one", "LaMg₃ ends, before relaxing and in one cell of its face, in LaMg₃, LaMg₃ at 2.6 Å", "TmMg ends, before relaxing and in one cell of its face, in TmMg, TmMg at 2.6 Å", "the potential has no spin, and was given Y in place of Tm"], "other_endings": [], "bonding": "shortest distance across 3.18 Å (Tm–Mg, the film's atom first); contacts within 1.17 times their covalent radii and 0.7 Å of both atoms' shortest: Tm–Mg 15.2 per nm² at 3.18–3.77 Å, Mg–Mg 5.1 per nm² at 3.20 Å, Mg–La 5.1 per nm² at 3.31 Å, Tm–La 5.1 per nm² at 3.82–3.84 Å", "structure": {"cell_A": [[5.282, 0.0, 0.0], [0.0, 7.47, 0.0], [0.0, 0.0, 38.4]], "symbols": "La Mg Mg Mg La Mg Mg Mg La Mg Mg Mg La Mg Mg Mg La Mg Mg Mg Tm Mg Tm Mg Tm Mg Tm Mg Tm Mg Tm Mg Tm Mg Tm Mg Tm Mg Tm Mg", "substrate_atoms": 20, "positions_from_the_learned_potential_A": [[5.27, 7.47, 7.3], [5.28, 3.73, 7.49], [2.63, 1.95, 7.15], [2.63, 5.51, 7.15], [2.64, 3.74, 9.83], [2.64, 7.47, 9.85], [5.28, 5.62, 9.92], [5.28, 1.85, 9.92], [0.0, 0.0, 12.5], [0.0, 3.73, 12.5], [2.64, 1.87, 12.5], [2.64, 5.6, 12.5], [2.66, 3.74, 15.1], [2.65, 7.47, 15.13], [0.02, 5.59, 15.1], [0.02, 1.89, 15.1], [5.28, 0.0, 17.7], [5.28, 3.73, 17.71], [2.64, 1.93, 17.79], [2.64, 5.54, 17.79], [2.67, 7.47, 31.1], [0.02, 1.87, 31.25], [0.03, 7.47, 28.56], [2.67, 1.86, 28.48], [2.67, 7.47, 25.82], [0.02, 1.86, 25.82], [0.01, 7.47, 23.08], [2.66, 1.88, 23.17], [2.66, 7.47, 20.52], [0.03, 1.95, 20.35], [2.67, 3.73, 31.1], [0.02, 5.6, 31.25], [0.03, 3.73, 28.56], [2.67, 5.6, 28.48], [2.67, 3.73, 25.82], [0.02, 5.6, 25.82], [0.02, 3.73, 23.12], [2.66, 5.58, 23.17], [2.66, 3.73, 20.45], [0.03, 5.52, 20.35]], "relaxed_positions_A": [[5.27, 7.47, 7.3], [5.28, 3.73, 7.49], [2.63, 1.95, 7.15], [2.63, 5.51, 7.15], [2.64, 3.74, 9.83], [2.64, 7.47, 9.85], [5.28, 5.62, 9.92], [5.28, 1.85, 9.92], [0.0, 0.0, 12.5], [0.0, 3.73, 12.5], [2.64, 1.87, 12.5], [2.64, 5.6, 12.5], [2.65, 3.73, 15.13], [2.65, 7.47, 15.17], [0.01, 5.62, 15.14], [0.01, 1.85, 15.14], [5.29, -0.0, 17.78], [5.29, 3.73, 17.78], [2.64, 1.93, 17.85], [2.64, 5.54, 17.85], [2.66, 7.47, 31.05], [0.02, 1.87, 31.2], [0.02, 7.47, 28.5], [2.67, 1.87, 28.42], [2.66, 7.47, 25.77], [0.02, 1.87, 25.77], [0.02, 7.47, 23.06], [2.66, 1.89, 23.13], [2.66, 7.47, 20.55], [0.02, 1.96, 20.45], [2.66, 3.74, 31.05], [0.02, 5.6, 31.2], [0.02, 3.73, 28.5], [2.67, 5.6, 28.42], [2.66, 3.73, 25.77], [0.02, 5.6, 25.77], [0.02, 3.73, 23.12], [2.66, 5.58, 23.13], [2.66, 3.73, 20.46], [0.02, 5.51, 20.45]], "largest_force_eV_per_A": 0.014}, "run_times": ["structure search with the learned potential PET-MAD and D3 (40 atoms): 100 s on 16 vCPUs (Intel Xeon).", "r²SCAN+rVV10 relaxation of a slab in our DFT code, 3 runs (20 to 40 atoms): 27 to 115 s each on 16 vCPUs (Intel Xeon).", "r²SCAN+rVV10 single point of a slab in our DFT code, 3 runs (20 to 40 atoms): 13 to 119 s each on 16 vCPUs (AMD EPYC, Intel Xeon)."]}